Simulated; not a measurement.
{"material": "amorphous SiO₂/largely crystalline HfO₂ with an oxide layer of 75% Na and 25% In", "family": "dipole layers between amorphous silica and largely crystalline hafnia", "design": {"dopant": "In", "codopant": "Na", "share": 75}, "added_cations_1e14_per_cm2": {"In": 1.81, "Na": 5.44}, "method": "Learned potentials made this structure. NEP89 quenched the two films, and PET-MAD relaxed them, and then, with every mass set to 25 u, melted the middle of the stack at 5000 K, held it at 3200 K for 4.5 ps, cooled it to 1400 K in 9 ps and then to 100 K, and relaxed it. r²SCAN at 500 eV (PAW, Γ point, dipole correction) then relaxed it for up to 12 steps, towards 0.12 eV/Å. Atoms tagged 0 stayed where the potentials put them, and those tagged 2 moved as one body. The undoped stacks' and crystalline oxides' values were calculated beforehand in the DFT code, with the same PAW files. A threshold shift is the vacuum step of a blank, which is the same stack with a layer of HfO₂, less this stack's.", "check_against_measurements": "This method missed its check: for six elements, differences between mean shifts were 0.32 V off, where 0.25 was allowed and predicting no change gives 0.44. That supports a large change's direction, and not its size. The other quantities are unchecked. No measured shift was compared for In. No measured shift was compared for Na.", "limits": "There is no silicon channel, gate metal or fixed charge, and the layer was put at the interface by hand. The potentials have no explicit long-range electrostatics. PET-MAD's energies favour large dipoles more than r²SCAN's do, so it probably exaggerates differences between layers. The slab's free faces can set its gap. The melt's height is fixed by an assumed volume for each oxide, which the added thickness mostly repeats.", "note": "This is one small glass. Its step scatters from glass to glass by 0.6 to 1.2 V, depending on the layer, so only the mean of many is a prediction. A state's shares are as the DFT code divides it among the atoms, and another division would give other shares.", "zero_of_the_shifts": "The blank only adds HfO₂ to HfO₂, which should shift nothing, yet its vacuum step lies 0.26 ± 0.05 V from that of the stack with no layer, for an unknown cause. So the zero of these shifts is unsure by about that much, and those from the blank were mostly more negative than the measured ones.", "threshold_shift_of_all_cells_V": {"mean": -1.382, "standard_error": 0.087, "cells": 126, "mean_from_the_stack_with_no_layer": -1.115}, "r2SCAN": {"vacuum_step_hafnia_less_silica_eV": 0.284, "slab_gap_eV": 3.159, "highest_filled_state_shares": {"Si": 0.03, "O": 0.93, "Hf": 0.01, "Na": 0.02, "In": 0.01}, "lowest_empty_state_shares": {"Si": 0.07, "O": 0.55, "Hf": 0.02, "Na": 0.02, "In": 0.33}, "threshold_shift_V": -2.067, "largest_force_left_eV_per_angstrom": 0.108, "dopants": {"In": {"effective_coordination_number": 3.92, "oxygen_bond_angstrom": 2.06, "share_of_its_oxygens_on_Si": 0.57, "share_of_its_oxygens_on_Hf": 0.29}, "Na": {"effective_coordination_number": 4.5, "oxygen_bond_angstrom": 2.342, "share_of_its_oxygens_on_Si": 0.46, "share_of_its_oxygens_on_Hf": 0.58}}, "Si_O_Si_bridges": 45, "oxygens_on_one_Si": 6, "O_O_bonds": 0}, "structure_from_the_learned_potentials": {"cell_angstrom": [10.5, 10.5, 29.0], "elements": "Si Si Si O O Si O Si O O O O O Si O Si O Si O O O Si O O Si O O O O O Si Si Si O Si Si O Si O O O O Si O Si O O O O O Si Si O O O Si Si O O O Si O O Si O O O O O O O O O O Hf O Hf Hf Hf O O Hf O O O O O O Hf Hf O Hf Hf O O Hf Hf O O Hf Hf Hf O O O Hf O Hf O Hf Hf O O O O O Hf O O Hf O O O O O O O O O O Hf O O O O O Hf O O Hf O O O Hf Na In In O Na O Na O O Na Na Na O O", "tags": "01111111100001010101110111110010001100111110011111000000000100001001011121112222112112211221212212122121211122121112112211112121121122212122222111111111111111", "positions_angstrom": [[6.223, 4.49, 6.85], [6.02, 4.236, 9.958], [8.438, 2.744, 10.875], [3.058, 2.259, 12.599], [8.83, 6.26, 12.539], [1.67, 5.536, 10.827], [0.741, 5.2, 9.542], [10.32, 6.933, 12.576], [0.868, 5.721, 12.23], [4.187, 0.811, 6.2], [7.568, 8.087, 6.301], [6.368, 3.982, 8.378], [7.666, 4.291, 6.102], [4.637, 6.013, 13.586], [9.73, 7.758, 7.782], [5.559, 0.296, 11.941], [4.166, 2.169, 8.394], [7.478, 1.946, 13.665], [9.373, 4.705, 8.037], [8.46, 2.214, 12.356], [1.138, 0.884, 15.344], [3.832, 8.526, 11.972], [4.89, 8.663, 6.655], [0.053, 7.81, 13.854], [7.469, 7.156, 12.756], [5.487, 5.762, 10.058], [7.138, 7.454, 11.163], [6.842, 10.194, 11.113], [3.679, 10.112, 8.493], [10.27, 10.38, 7.51], [7.435, 0.122, 9.657], [9.988, 9.17, 8.524], [6.169, 7.696, 7.11], [6.127, 0.39, 8.675], [5.89, 7.319, 10.152], [3.75, 3.525, 11.897], [9.416, 6.224, 5.753], [9.2, 7.764, 6.248], [9.889, 3.288, 10.42], [2.7, 4.346, 10.974], [3.711, 7.201, 12.908], [10.443, 7.864, 11.177], [1.382, 8.343, 10.551], [8.571, 9.499, 9.201], [10.389, 3.931, 9.049], [4.641, 8.19, 10.615], [8.113, 1.58, 9.79], [7.468, 4.048, 10.665], [2.256, 6.975, 10.349], [7.698, 8.373, 13.742], [9.216, 4.729, 6.406], [3.746, 9.859, 6.873], [6.428, 7.874, 8.734], [5.076, 3.48, 6.245], [2.205, 9.547, 6.332], [0.645, 10.102, 6.177], [0.906, 2.618, 6.507], [0.977, 9.071, 9.144], [0.717, 1.18, 5.705], [4.993, 3.326, 10.821], [3.995, 2.358, 6.774], [5.842, 6.102, 6.812], [2.51, 2.918, 6.381], [4.596, 0.791, 9.156], [4.515, 0.768, 10.754], [0.59, 2.769, 8.127], [10.373, 3.712, 5.831], [2.377, 9.16, 11.564], [10.183, 8.895, 5.482], [6.207, 6.292, 13.312], [6.039, 1.422, 12.963], [4.275, 4.536, 13.061], [9.865, 4.706, 21.696], [6.363, 0.795, 17.722], [8.1, 4.79, 18.37], [2.864, 6.28, 17.851], [1.116, 0.571, 21.989], [6.364, 8.479, 23.086], [2.86, 3.233, 23.088], [6.364, 9.953, 21.697], [9.86, 3.664, 17.961], [9.765, 2.097, 19.385], [6.364, 1.981, 21.503], [9.837, 0.879, 17.772], [2.835, 0.46, 17.794], [4.612, 1.936, 23.461], [1.114, 1.941, 23.461], [4.664, 0.68, 19.789], [6.334, 2.227, 19.261], [9.864, 3.235, 23.089], [2.866, 9.956, 21.703], [10.005, 7.462, 19.436], [6.361, 3.231, 23.088], [2.046, 3.371, 18.304], [1.114, 7.189, 23.462], [9.867, 8.484, 23.09], [4.726, 9.973, 17.943], [2.865, 1.983, 21.503], [8.138, 0.783, 14.567], [4.614, 0.569, 21.988], [4.612, 5.818, 21.982], [8.105, 10.074, 17.907], [6.367, 7.229, 21.499], [4.656, 6.204, 19.909], [8.11, 1.936, 23.46], [0.991, 10.312, 16.938], [7.322, 3.246, 14.527], [2.945, 1.922, 19.328], [8.115, 7.186, 23.455], [1.114, 5.822, 21.986], [6.366, 7.389, 19.307], [1.11, 4.383, 23.515], [6.741, 3.491, 17.662], [6.474, 8.81, 17.761], [1.307, 5.633, 16.011], [4.613, 4.377, 23.509], [1.03, 4.986, 17.849], [1.118, 5.984, 19.819], [9.87, 1.985, 21.505], [2.865, 8.482, 23.088], [1.413, 8.573, 16.136], [8.419, 8.651, 19.292], [9.737, 6.224, 17.883], [4.497, 8.614, 19.383], [8.113, 4.379, 23.511], [6.62, 6.145, 17.799], [9.867, 9.956, 21.702], [8.084, 6.137, 19.925], [8.147, 0.807, 19.733], [6.363, 4.703, 21.696], [2.889, 7.428, 19.482], [4.703, 9.655, 12.747], [4.616, 7.184, 23.455], [2.863, 7.233, 21.502], [9.875, 7.235, 21.502], [1.058, 1.162, 19.897], [8.113, 5.818, 21.984], [9.314, 9.367, 16.4], [2.861, 4.705, 21.7], [8.114, 0.568, 21.988], [4.616, 9.626, 23.513], [8.113, 9.628, 23.514], [1.116, 9.631, 23.518], [2.756, 7.146, 16.053], [6.15, 7.641, 15.85], [9.365, 9.666, 14.18], [1.559, 1.087, 13.329], [4.344, 6.083, 15.159], [10.035, 7.194, 15.893], [4.576, 3.127, 19.331], [4.675, 4.888, 18.129], [1.161, 8.533, 19.017], [4.069, 8.608, 16.594], [8.886, 2.419, 16.065], [8.886, 6.466, 9.821], [5.634, 3.767, 15.639], [8.08, 3.358, 19.806], [0.034, 0.045, 12.682]]}, "structure_after_r2SCAN": {"cell_angstrom": [10.5, 10.5, 29.0], "elements": "Si Si Si O O Si O Si O O O O O Si O Si O Si O O O Si O O Si O O O O O Si Si Si O Si Si O Si O O O O Si O Si O O O O O Si Si O O O Si Si O O O Si O O Si O O O O O O O O O O Hf O Hf Hf Hf O O Hf O O O O O O Hf Hf O Hf Hf O O Hf Hf O O Hf Hf Hf O O O Hf O Hf O Hf Hf O O O O O Hf O O Hf O O O O O O O O O O Hf O O O O O Hf O O Hf O O O Hf Na In In O Na O Na O O Na Na Na O O", "tags": "01111111100001010101110111110010001100111110011111000000000100001001011121112222112112211221212212122121211122121112112211112121121122212122222111111111111111", "positions_angstrom": [[6.223, 4.49, 6.85], [6.127, 4.257, 9.968], [8.508, 2.703, 10.829], [3.173, 2.371, 12.537], [8.987, 6.265, 12.509], [1.76, 5.555, 10.752], [0.732, 5.21, 9.54], [10.47, 6.949, 12.561], [1.038, 5.755, 12.197], [4.187, 0.811, 6.2], [7.568, 8.087, 6.301], [6.368, 3.982, 8.378], [7.666, 4.291, 6.102], [4.846, 6.077, 13.598], [9.73, 7.758, 7.782], [5.58, 0.377, 11.945], [4.166, 2.169, 8.394], [7.555, 1.97, 13.615], [9.373, 4.705, 8.037], [8.513, 2.1, 12.272], [1.654, 1.27, 15.417], [3.911, 8.567, 12.085], [4.89, 8.663, 6.655], [0.206, 7.882, 13.79], [7.65, 7.201, 12.664], [5.635, 5.784, 10.1], [7.376, 7.532, 11.062], [6.852, 10.25, 11.113], [3.679, 10.112, 8.493], [10.27, 10.38, 7.51], [7.442, 0.134, 9.646], [9.988, 9.17, 8.524], [6.169, 7.696, 7.11], [6.127, 0.39, 8.675], [6.026, 7.334, 10.2], [3.843, 3.632, 11.849], [9.416, 6.224, 5.753], [9.2, 7.764, 6.248], [9.97, 3.24, 10.418], [2.819, 4.384, 10.829], [3.819, 7.354, 13.187], [10.547, 7.858, 11.15], [1.474, 8.338, 10.515], [8.571, 9.499, 9.201], [10.389, 3.931, 9.049], [4.776, 8.117, 10.802], [8.147, 1.587, 9.705], [7.593, 4.045, 10.62], [2.337, 6.981, 10.224], [7.85, 8.403, 13.672], [9.216, 4.729, 6.406], [3.746, 9.859, 6.873], [6.428, 7.874, 8.734], [5.076, 3.48, 6.245], [2.205, 9.547, 6.332], [0.645, 10.102, 6.177], [0.906, 2.618, 6.507], [0.977, 9.071, 9.144], [0.717, 1.18, 5.705], [5.111, 3.354, 10.829], [3.995, 2.358, 6.774], [5.842, 6.102, 6.812], [2.51, 2.918, 6.381], [4.596, 0.791, 9.156], [4.524, 0.794, 10.748], [0.59, 2.769, 8.127], [10.373, 3.712, 5.831], [2.468, 9.113, 11.551], [10.183, 8.895, 5.482], [6.331, 6.33, 13.03], [6.084, 1.496, 12.952], [4.29, 4.711, 12.979], [10.47, 5.08, 21.562], [6.947, 1.086, 17.575], [8.757, 5.088, 18.271], [3.408, 6.744, 17.684], [1.721, 0.945, 21.856], [6.97, 8.854, 22.952], [3.466, 3.607, 22.955], [6.97, 10.328, 21.563], [10.561, 3.959, 17.917], [10.348, 2.393, 19.255], [6.969, 2.355, 21.37], [10.388, 1.094, 17.673], [3.456, 0.811, 17.678], [5.218, 2.31, 23.328], [1.72, 2.316, 23.328], [5.276, 1.051, 19.644], [6.975, 2.538, 19.135], [10.469, 3.609, 22.955], [3.471, 10.33, 21.569], [10.569, 7.784, 19.308], [6.966, 3.606, 22.954], [2.849, 3.806, 18.094], [1.72, 7.564, 23.328], [10.473, 8.858, 22.957], [5.32, 10.294, 17.771], [3.47, 2.358, 21.369], [8.198, 0.817, 14.537], [5.219, 0.944, 21.854], [5.217, 6.192, 21.848], [8.639, 10.342, 17.792], [6.973, 7.604, 21.366], [5.213, 6.569, 19.764], [8.715, 2.311, 23.326], [1.62, 10.626, 16.964], [7.477, 3.345, 14.356], [3.605, 2.311, 19.192], [8.72, 7.561, 23.321], [1.719, 6.197, 21.852], [6.923, 7.661, 19.18], [1.716, 4.758, 23.381], [7.562, 3.68, 17.48], [7.018, 9.066, 17.664], [1.886, 5.994, 15.861], [5.218, 4.752, 23.376], [1.678, 5.33, 17.699], [1.732, 6.367, 19.682], [10.476, 2.36, 21.371], [3.47, 8.856, 22.955], [1.943, 8.95, 15.967], [9.002, 8.975, 19.19], [10.339, 6.517, 17.774], [5.027, 8.986, 19.225], [8.718, 4.753, 23.377], [7.19, 6.366, 17.708], [10.472, 10.33, 21.568], [8.692, 6.488, 19.793], [8.71, 1.142, 19.621], [6.969, 5.077, 21.563], [3.441, 7.816, 19.355], [4.72, 9.774, 12.79], [5.221, 7.559, 23.321], [3.468, 7.607, 21.368], [10.48, 7.61, 21.369], [1.685, 1.57, 19.712], [8.718, 6.192, 21.85], [9.668, 9.548, 16.259], [3.466, 5.08, 21.566], [8.719, 0.942, 21.855], [5.222, 10.0, 23.38], [8.718, 10.002, 23.38], [1.722, 10.006, 23.385], [3.303, 7.53, 15.846], [6.711, 7.857, 15.777], [9.516, 9.745, 14.148], [1.754, 1.241, 13.416], [4.852, 6.145, 15.19], [10.632, 7.514, 15.872], [5.266, 3.497, 19.171], [5.097, 5.263, 17.989], [1.696, 8.93, 18.828], [4.654, 8.953, 16.366], [9.025, 2.609, 15.968], [9.031, 6.44, 9.859], [6.122, 4.085, 15.763], [8.695, 3.709, 19.728], [0.251, 0.173, 12.772]]}, "run_times": ["melt and quench of 2 cells with the learned potential PET-MAD, 64 runs (158 atoms): 2,750 to 7,012 s each on 4 vCPUs (AMD EPYC, Intel Xeon).", "r²SCAN relaxation, 126 runs (158 atoms): 117 to 786 s each on 16 vCPUs (AMD EPYC, Intel Xeon).", "HSE06 single point, 4 runs (158 atoms): 365 to 646 s each on 16 vCPUs (AMD EPYC)."]}